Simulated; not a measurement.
{"formula": "La2Zr3Ge4", "space_group": "P2_1/c", "property": "Bader charges", "method": {"name": "r²SCAN, with Bader's analysis of the density", "program": "our DFT code", "known_error": "In our tests on over 100 crystals, our DFT code's and VASP's mean charges of an element differed by 0.01 e in the median, and by about 0.3 e at most, in perchlorates, where our DFT code's match a calculation with all the electrons."}, "notes": ["Sites are numbered by element in the order of the structure's list, and are given only where an element's atoms differ by 0.05 e or more.", "A Bader charge is not an oxidation state: in a salt it's usually smaller, and in an alloy it also counts how the atoms share the space.", "Our own script averages the atoms' charges, and gives any maximum of the density on a bond between two like atoms of a non-metal or metalloid to those atoms.", "Electrons between the atoms, as in an electride, count as an atom's unless the density has a maximum there."], "caution": "The crystal's structure or ground state is in some doubt; see the notes after the results.", "values": {"mean_charges_e": {"La": 1.33, "Zr": 1.27, "Ge": -1.62}, "charges_of_unlike_sites_e": {"Zr1": 1.19, "Zr2": 1.32}, "mean_basin_volumes_Å3": {"La": 22.7, "Zr": 17.1, "Ge": 26.6}}, "structure": {"cell": {"a": 7.602, "b": 7.606, "c": 7.445, "beta": 109.39}, "sites": [["La", "4e", 0.3132, 0.169, 0.4347], ["Zr", "2a", 0, 0, 0], ["Zr", "4e", 0.2434, 0.6697, 0.2492], ["Ge", "4e", 0.0045, 0.133, 0.6366], ["Ge", "4e", 0.4094, 0.5419, 0.6338]], "relaxed_in": "r²SCAN", "starting_structure": "a calculated one from the Alexandria database"}, "ground_state": {"method": "r²SCAN", "program": "our DFT code", "energy_above_hull_meV_per_atom": 3, "magnetic_order": "ferromagnetic"}, "notes_on_the_results": {"notes": ["The remaining notes are on the crystal's structure and ground state.", "DFT often gives a metal weak moments that the real one lacks, so this one's may not be real."]}, "run_times": {"this_property": ["Our DFT code, r²SCAN single point with Bader charges (18 atoms, 240 k-points, spin-polarised): 2.4 min on 16 vCPUs (AMD EPYC)."]}}